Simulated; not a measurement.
{"formula": "Y6CSe2", "space_group": "P2_1/c", "property": "relaxed structure and formation energy", "method": {"name": "r²SCAN+rVV10", "program": "dft", "known_error": "On compounds with a large volume per atom in our tests, it missed measured formation enthalpies by 0.06 eV per atom and volumes by 1.7% on average. Its competing phases and elements may have used any of our builds. Put on one zero, their energies agreed within 0.13 meV per atom in nine of ten, but about one magnetic run in fifty ended in another state."}, "notes": ["A learned potential took the relaxation's first steps, and DFT finished it. No distortion of lower symmetry was looked for, except any that an order of spins or orbitals brings, so the crystal may be unstable against one.", "In our tests the cohesive energies of 22 transition metals missed by 0.4 eV per atom on average, and a compound carries its elements' errors in proportion.", "The states at the Fermi level are averaged over about 0.1 eV.", "A label such as Y1 counts that element's sites, in the structure's order.", "Our list of phases has no other structure of this formula, so none was compared."], "caution": "Some of these results are doubtful; see the notes after them.", "values": {"formation_energy_eV_per_atom": -1.007, "energy_above_hull_meV_per_atom": 113, "cohesive_energy_eV_per_atom": 5.36, "band_gap_eV": 0.0, "states_at_fermi_level_per_eV_per_atom": 0.56, "unenhanced_sommerfeld_coefficient_mJ_per_K2_per_mol_of_atoms": 1.32, "density_g_per_cm3": 5.21, "volume_Å3_per_atom": 24.91, "magnetic_order": "antiferromagnetic", "kind_of_order_is_decided_in_this_method": true, "net_moment_μB_per_formula_unit": 0.0, "dimensions_of_bonding": 3, "is_polar": false, "nearest_neighbours_Å": {"Y–C": 2.45, "Y–Se": 2.83}, "neighbours": {"Y1": "1 C at 2.45 Å, 2 Se at 2.87 and 2.89 Å and 9 Y at 3.43 to 3.75 Å", "Y2": "1 C at 2.45 Å, 2 Se at 2.83 and 3.11 Å and 10 Y at 3.43 to 3.83 Å [1 more Se at 3.81 Å]", "Y3": "1 C at 2.56 Å, 3 Se (1 at 2.90, 1 at 2.95 and 1 at 2.96 Å) and 8 Y at 3.44 to 3.72 Å", "C": "6 Y (4 at 2.45 and 2 at 2.56 Å) [CY₆ octahedron, angles 87 to 93°]", "Se": "7 Y at 2.83 to 3.11 Å"}, "lowest_mixture_of_other_formulas": [{"formula": "Y3CSe2", "space_group": "Fddd", "share_of_atoms": 0.667, "formation_energy_eV_per_atom": -1.679, "structure_is_by_analogy": true}, {"formula": "Y", "share_of_atoms": 0.333}], "energy_above_that_mixture_meV_per_atom": 113}, "structure": {"cell": {"a": 6.526, "b": 7.132, "c": 11.083, "beta": 119.63}, "sites": [["Y", "4e", 0.077, 0.0354, 0.2389], ["Y", "4e", 0.2118, 0.7009, 0.0673], ["Y", "4e", 0.3694, 0.1866, 0.0528], ["C", "2a", 0, 0, 0], ["Se", "4e", 0.3433, 0.1236, 0.7811]], "relaxed_in": "r²SCAN+rVV10", "before_relaxation": {"source": "a calculated one from the Alexandria database", "space_group": "P2_1/c", "cell": {"a": 6.565, "b": 7.168, "c": 11.151, "beta": 119.34}, "sites": [["Y", "4e", 0.0774, 0.0329, 0.2391], ["Y", "4e", 0.2096, 0.7002, 0.0675], ["Y", "4e", 0.3656, 0.1852, 0.0523], ["C", "2a", 0, 0, 0], ["Se", "4e", 0.3446, 0.1243, 0.7823]]}}, "notes_on_the_results": {"notes": ["The hull is built from a list of measured and predicted phases of these elements, in the same method. Most of those were relaxed by a learned potential and then loosely by DFT, which in a few left the potential's cell as it was. Unlike the crystal, the competing phases and elements weren't searched for opposed orders of spins that no one atom holds, which could lower some of them.", "Through their 1 C and 2 Se, Y1 and Y2 each share edges with 2 Y, and corners with 13 Y (Y–C/Se–Y 76 to 180°). Through its 1 C and 3 Se, Y3 shares edges with 5 Y, and corners with 13 Y (Y–C/Se–Y 76 to 180°).", "The formation energy is relative to hcp Y (ferromagnetic in r²SCAN+rVV10, unlike the real metal; the moments lower that metal by about 40 meV per Y atom), graphite and trigonal Se.", "Each spin is spread over several atoms or lies between them. The spin density's absolute value adds up to 1.96 μB per formula unit, and the moments within atomic spheres, without their signs, to 0.29. The state that counts as parallel spins has a net moment of 1.59 μB per formula unit. DFT often gives a metal weak moments that the real one lacks, so this one's may not be real.", "In its magnetic order, a distortion shifts atoms by up to 0.01 Å, which is averaged out in the structure that is given."]}, "run_times": {"relaxation_and_ground_state": ["The learned potential PET-MAD, first guess at the structure, which DFT may not use (18 atoms): 13 s on 4 vCPUs (AMD EPYC).", "r²SCAN+rVV10 single point, 12 runs (18 atoms): from 7 s (24 k-points, spin-polarised) to 74 s (80 k-points, spin-polarised, light settings) on 16 vCPUs, summing to 7.3 min.", "r²SCAN+rVV10 relaxation, 2 runs (18 atoms, 90 k-points, 6 steps): 33 s and 2.8 min (spin-polarised) on 16 vCPUs (Intel Xeon).", "r²SCAN+rVV10 single point, 26 runs (spin-polarised): from 67 s (36 atoms, 24 k-points, light settings) to 14 min (36 atoms, 3×3×3 k-mesh, light settings) on 4 vCPUs (Intel Xeon), summing to 2.1 h.", "r²SCAN+rVV10 single point, 6 runs (36 atoms, spin-polarised): from 82 s (96 k-points) to 7.8 min (240 k-points) on 16 vCPUs (Intel Xeon), summing to 25 min.", "r²SCAN+rVV10 single point (18 atoms, 192 k-points, spin-polarised): 81 min on 4 vCPUs (Intel Xeon).", "r²SCAN+rVV10 relaxation, 3 runs (36 atoms, spin-polarised): from 3.6 min (48 k-points, 6 steps) to 6.3 min (100 k-points, 4 steps) on 16 vCPUs (Intel Xeon), summing to 16 min.", "r²SCAN+rVV10 single point with band energies (36 atoms, 100 k-points, bands at 174 k-points, spin-polarised): 8.5 min on 16 vCPUs (Intel Xeon).", "Together these used 30 vCPU-hours."]}}